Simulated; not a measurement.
{"film": "TiSi2", "face": "C49-TiSi₂(021)", "precursor": "Ti(N(CH3)2)3Cp", "co_reactants": ["Si2H6"], "abbreviations": {"CpH": "cyclopentadiene, C5H6", "Cp": "cyclopentadienyl, C5H5"}, "about": "A calculated cycle of thermal atomic layer deposition (ALD), in growth on one face of the film itself, so it says nothing of nucleation on another material. Its values are calculated, and use a measurement only where they say so. The precursor and the process may never have been tried, and volatility wasn't calculated. * marks an adsorbed species, (g) a gas and (s) a solid. Formulas show which atoms are joined, and no multiple bonds.", "caveat": "In rev-vdW-DF2's tests of this slab with Cl, CO and an adatom, a finer k-mesh than the energies' moved an energy of adsorption by up to 0.010 eV (0.7%), a wider cell (where the site was the same) by 0.01 eV (0.8%), and more held layers by 0.04 eV (3.3%), where the percentages are of those energies' mean size. By rev-vdW-DF2's static energies this ending would take up more Si even at the film's Si-poor limit, so a lone fragment here binds to a face that would probably be partly covered. The solid TiSi2 of a cycle's reactions is the usual form, against which this one's static energy is -0.015 eV an atom in rev-vdW-DF2. The film is taken to be this form of the crystal, though it may grow in another, or be amorphous.", "series": ["Thermal ALD on C49-TiSi₂(021) with Si2H6, in which the metal's precursor changes", "Thermal ALD on C49-TiSi₂(021) from Ti(N(CH3)2)3Cp, in which the co-reactant changes", "Thermal ALD from Ti(N(CH3)2)3Cp and Si2H6, in which the film or its face changes"], "conditions": "Ti(N(CH3)2)3Cp at 10 Pa for 2 s, then Si2H6 at 100 Pa for 10 s, each followed by 5 s in vacuum.", "method": {"slab": "The slab was cut from the crystal at rev-vdW-DF2's lattice (a = 3.537, b = 13.585, c = 3.572 Å), and is 8.6 Å thick, with its lowest 56% of atoms held and Si outermost. In rev-vdW-DF2 it had the lowest surface energy, by only 0.1%, of 34 endings of 9 low-index faces that aren't polar, each in its smallest cell, at chemical potentials midway between those of the film's equilibria with its two neighbouring solids.", "dft": "Plane-wave PAW DFT in our DFT code. Each adsorbed fragment and each step was calculated alone on a slab about 11 to 14 Å wide. Learned potentials proposed poses and paths, and rev-vdW-DF2 gave the structures and the adsorbates' harmonic vibrations. r²SCAN+rVV10, optB88-vdW and RPBE are single points on those. optB88-vdW is close kin to rev-vdW-DF2, so their agreement shows little. RPBE has no dispersion, and can leave a molecule unbound on those structures, which acts as a false barrier to its landing, so its kinetics means little for bulky precursors.", "network": "The steps were listed by rule: the loss of each ligand, the scissions of small fragments, chosen transfers of H and of ligands, and the ways to volatile products. A step outside that list may be faster. A metal complex or silane that any of our cycles doses is taken only in the pose in which it lands, even where a step makes it on the face. Some have a form that is lower by 0.2 to about 2 eV, so such a step can be far too slow. A larger ligand breaks down only by the one or two routes that a rough search with the learned potential PET-MAD found easiest, and takes H in one order. That choice matters: for one Ru precursor, adding other cycles' carbon fragments cut the growth 7 to 600 times, and the precursor's own deposition thousands of times.", "rates": "Harmonic transition-state theory, on the adsorbates' own modes less a saddle's lowest, with those under 50 cm⁻¹ raised to that, and ideal gases with their full entropy. There's no tunnelling, and equivalent paths count once. Diffusion and a molecule's landing in its adsorbed state are assumed to have no barrier. An atom joins or leaves a solid, with no barrier, as a bare adatom. On a flat face a lone one usually lies well above the solid, so the last ligand may leave more easily at a real step or island. A metal atom can also do so with one of the face's O, as at a kink, and in a further run with one halogen. Either can give etching, which may or may not be real. Where DFT's layers of a compound film's own elements, or of Al or Zn, gather into islands, atoms also pass straight between those and the solids, which can speed etching as well as growth, though a step's values are a lone adatom's. Other atoms first have to leave theirs.", "simulation": "Our own mean-field rate equations, with 15 sites a nm² and nothing fitted to measurements, ran from the clean face for up to 100 cycles. Residues can go on building up for thousands, so even a growth that isn't marked as still changing may later fall, or stop. By-products never return, one with a metal, Si or B but no C or H leaves no faster than its vapour pressure in that functional allows (where it isn't also a reactant, and the calculated solids and 100 Pa of O2 can make it up; RPBE's is often many powers of ten above the others', and can give false etching), and the face keeps its structure. In a cycle, residues stay on top and block the face, and a solid that their chemical potentials favour is only noted. The precursor was also run by itself, on the steps that all its cycles on this face share, and once more with its metal's carbides, nitrides, oxides and phosphides free to grow and one atomic layer of the film within reach. Any carbon of its own can also become graphite, with no barrier, in a third such run, and in no other. In those three its own O, and its N except on a nitride, are crowded as its other fragments are. No other solid has a surface of its own, so the model can miss the growth of an oxide that ends a real window. The cycles ended sooner only where they repeated exactly, or were very slow to integrate. Any others are marked as still changing if their deposit varied by over 5% plus 0.005 atoms a nm² in the last 30, unless they swing. A swing's mean can depend on the time steps. The metal and each calculated compound of the film's two elements can grow, with no barrier to nucleation or to mixing, though a bare metal atom reaches a compound only through its pure solid, and one atomic layer of the earlier film can react in each cycle, or in the whole of a reactant's run by itself. Many windows rest on that depth. Si or B that nothing takes up stays adsorbed, so its dose limits itself by assumption. Bare foreign adatoms that are under 1e-20 a site name no solid, unless the face also holds islands of them, or bare carbon chains.", "crowding": "A fragment's binding weakens as in DFT's layers of it, or of one with the same two or more atoms other than H, and steeply beyond the densest, which a small cell can make too sharp for a large ligand. Any other, and NH3, is raised by the layer's spreading pressure times its van der Waals footprint, and if it's volatile by at most its binding. Any attraction in DFT's layers is left out, unless single atoms gather into islands. A gas with a calculated vapour pressure counts as volatile above 1e-4 Pa, a sharp switch that can itself start or stop the growth. Only this cycle's own layers lend their curves, so another cycle on this face may crowd the same fragment differently. A molecule that may lie on top of the layer takes almost no room, so one that evaporates slowly can pile up past a layer. A metal complex's saddle is raised as its reactants are, and any other by the mean of its two sides. There are no hydrogen bonds between unlike species, so NH3 and H2O are hindered too much. In 5678 of our rev-vdW-DF2 calculations of a fragment or a saddle in a layer of another, made after this rule was chosen, the mean rise was 0.52 eV, and 0.80 eV by this rule, whose mean error was 0.50 eV (77% of the rises' mean size). 40% of those layers were of O, CO, Cl or F, and 75% on pure metals. A full layer can jam, since a step's products need their whole size in it, which can give a false lack of growth. Growth can be very sensitive to those sizes: making one residue 7% smaller cut one cycle's a hundredfold, and giving fragments that differ only in H their own sizes, in place of one, moved some onsets by over 200 K, in several functionals alike. The model also assumes that H crowds only H, that bare metal atoms crowd only each other, that a co-reactant's own O, N, halogen, Si, B, Al or Zn species crowd only each other (but for O beside a halide or oxide precursor), and that all the rest crowd each other. In DFT's layers those groups do crowd each other. The assumption stands in for a real layer's defects and for reactions on top of it, so the groups' amounts can add up to more than a real face holds. One further run has a single group. Where a layer was calculated in two cells, and its lone fragment binds more strongly in the wider one than in the narrower, that gain is left out, as is any smaller repulsion."}, "checks_against_measurements": ["This model missed our pass mark against published processes (70% of each outcome right, and temperatures within 50 K, better than guessing their median and 75% in order). So did an earlier version, whose cases guided its changes. It ran at its own doses, on flat faces, and is fitted to no case, but wasn't built blind to any. Growth counted, self-limited or not, at any temperature that the paper tried, unless one foreign solid stayed favoured. The figures are rev-vdW-DF2's. Its new cases are too few for a pass. Of 6 processes that grew the metal, it grew it in 3, but all of those are just old cases with one more dose. In 6 that grew an oxide or a nitride, it grew no metal, but nothing else either. For 7 precursors, its temperatures of decomposition were a mean 219 K from the published ones (42% of the absolute temperature; +162 K with its sign), or 120 K (23%; +40 K) if their carbon can become graphite, against 85 K for guessing their median. Many of the published ones are only upper bounds, and one is disputed. On the old cases, which are no test of the changes, it grew the metal in 19 of the 24 that did (RPBE in 4, and rev-vdW-DF2 in 2 if every adsorbate crowds every other), and wrongly in 3 of the 11 that didn't. It was off by 78 K (16%; +58 K) in 18 lowest reported temperatures of growth, against 47 K for guessing, and by 267 K (50%; +255 K) in 8 of decomposition, or 126 K (24%; +37 K) with graphite, against 86 K. Temperatures outside 50 to 650 °C count as those ends, and without graphite 9 of the 15 precursors didn't decompose below 650 °C. Most of the processes that grew the metal burn the ligands of Ru, Rh or Ir, and none confirms the model's growth from a chloride, or of a silicide or an aluminide.", "The model also missed our pass mark on published processes for Co, Cu, Ni, Pt, W and four nitrides, with no silicide or aluminide among them. They were listed beforehand, but the model was then changed after runs on closely related cycles, and a few weren't calculated. In rev-vdW-DF2 it grew the metal in 13 of 15 that did (7 if every adsorbate crowds every other, and 4 in RPBE), though two of those were only a Cu precursor's own decomposition. The count stayed at 13 until more of nitrogen's steps were added, which made it 14, but that came after these results had been seen, so the gain is no test. It grew the metal in just 2 of 12 more that had been set aside as poorer tests. It grew a conducting nitride in 2 of 10 that did, and only from 450 °C. Of 28 that gave an oxide, another nitride or nothing, it wrongly grew the conductor in 11 (4 with that crowding), and nothing in 14. With O₂ or O₃ as the only co-reactant, all 12 processes of Co, Cu, Ni and W really gave oxides, but it gave the metal in 7. It was off by a mean 122 K (23% of the absolute temperature; +89 K with its sign) in 11 lowest reported temperatures of growth, most of all on the nitrides, against 79 K for guessing their median. In 11 temperatures of decomposition, many only bounds and none on Cu or Ni, it was off by 264 K (51%; +264 K), or 135 K (26%; +84 K) with graphite, against 66 K. Those figures count as 650 °C the 2 that didn't grow below that, and the 7 that didn't decompose (1 with graphite).", "Against the tabulated enthalpies of 26 whole reactions of 12 precursors (halides, carbonyls and RuO₄), for each molecule of precursor, the mean absolute error was 1.57 eV (47% of the mean size) in rev-vdW-DF2, 1.59 (47%) in r²SCAN+rVV10, 1.94 (57%) in optB88-vdW and 1.76 (52%) in RPBE. Every one was too far uphill in every method, so the methods' spread doesn't show this error. VASP repeated three of them in all but RPBE, and was a further 0.05 to 0.36 eV uphill (2% to 13% of the error). In rev-vdW-DF2, 93 differences between them of over 0.3 eV (5.1 on average) were 15% off, and 95% had the right sign. So rev-vdW-DF2 missed our pass mark (0.5 eV and 15%). For 3 that burn two precursors' ligands, the mean absolute error was 5.53 eV (8.9% of the mean size) in rev-vdW-DF2, 4.46 (7.1%) in r²SCAN+rVV10, 5.67 (9.1%) in optB88-vdW and 4.88 (7.8%) in RPBE. So rev-vdW-DF2 missed our pass mark (the same).", "Against 15 barriers of small molecules on Ru, Rh, Ir and NiAl, derived from measurements (three are those of functionals that match molecular beams, one of them RPBE), the mean absolute error was 0.41 eV (46% of the mean size) in rev-vdW-DF2, 0.50 (55%) in r²SCAN+rVV10, 0.35 (39%) in optB88-vdW and 0.16 (18%) in RPBE. On average rev-vdW-DF2 put the 7 from the gas 0.56 eV (77%) too low, the 5 splittings on the surface 0.29 eV (31%) too low and the 3 recombinations 0.28 eV (22%) too high. In rev-vdW-DF2, 29 differences between them of over 0.2 eV (0.87 on average) were 58% off, and 86% had the right sign. So rev-vdW-DF2 missed our pass mark (0.2 eV and 25%, with differences under 50% off and 85% right in sign). RPBE met it. Trends between faces are barely tested. No measured case had a halogen, a precursor or a large ligand, or was on Mo or a silicide.", "Against 9 binding energies of H, O and small molecules on Ru, Rh and Ir, derived from measurements, the mean absolute error was 0.33 eV (29% of the mean size) in rev-vdW-DF2, 0.49 (43%) in r²SCAN+rVV10, 0.33 (29%) in optB88-vdW and 0.29 (25%) in RPBE. In rev-vdW-DF2, all of them were too strong. RPBE's error is mostly that of NH₃ and two alkanes, which it binds too weakly or not at all. In rev-vdW-DF2, 7 differences between them of over 0.2 eV (0.61 on average) were 25% off, and 100% had the right sign. So rev-vdW-DF2 missed our pass mark (0.2 eV and 25%, with differences under 50% off and 85% right in sign). Trends between faces are barely tested. No measured case had a halogen, a precursor or a large ligand, or was on Mo or a compound."], "this_network": {"fragments": 102, "steps": {"with a saddle": 141, "with no saddle on their lowest proposed path": 3, "with an estimated top": 5}, "layers": 18}, "how_steps_are_given": "Each functional's list is the reaction energy and the barrier (electronic, in eV), and log10 of the rate constant per second at 200, 300 and 400 °C. All are for the bare face, and count from reactants that lie apart, so crowding changes them. A rate is the constant times each reactant's coverage, and a landing's is for one site at its dose's pressure. The bonds and the prefactor are rev-vdW-DF2's, and the prefactor goes with the electronic barrier at 300 °C. The lists of fastest steps rank only scissions, chosen transfers and desorption, and not additions or most other reverse steps, which may be faster.", "cycle": {"simulation": "rev-vdW-DF2's at 400 °C", "outcome": "no growth of TiSi2, with solid SiC favoured", "route": "A closed route for one unit of film, which doesn't run at any useful rate. It's pieced together from the commonest steps in any of that simulation's cycles, with a preference for taking up a co-reactant and for ordinary by-products.", "net": {"reaction": "Ti(N(CH3)2)3Cp(g) + Si2H6(g) → TiSi2(s) + CpH(g) + 3 CH3NCH2(g) + 4 H2(g)", "electronic energy, and free energy at 200, 300 and 400 °C with each gas at 1 bar, in eV": {"rev-vdW-DF2": [3.77, -0.64, -1.43, -2.22], "r²SCAN+rVV10": [4.41, 0.01, -0.79, -1.58], "optB88-vdW": [4.25, -0.15, -0.94, -1.74], "RPBE": [2.95, -1.46, -2.25, -3.04]}, "agreement": "The functionals agree on the sign at 300 °C, where they differ by up to 1.46 eV, or 108% of its mean size.", "by_other_methods": {"about": "Enthalpy at 298 K, partly from measurement. The gases and the solid's free atoms are in each method, in Gaussians, with rev-vdW-DF2's vibrations. The atoms condense by their elements' measured enthalpies of sublimation (CRC Handbook, 2000), and a compound forms from its elements in rev-vdW-DF2. It has no spin–orbit coupling, whose lowering of a heavy atom would put deposition further downhill. No rate or simulation uses it. Against the tabulated enthalpies of 12 reductions of gaseous halides and oxides by H₂, the mean absolute error was 0.46 eV (20% of the mean size) in ωB97M-V, 0.55 (23%) in ωB97M(2) and 0.35 (15%) in CCSD(T). So ωB97M-V missed our pass mark (0.5 eV and 15%). On the 26 reactions by which the slabs' methods were checked, the mean absolute error was 0.72 eV (21% of the mean size) in ωB97M-V, 0.85 (25%) in ωB97M(2) and 0.32 (9.4%) in CCSD(T). On the 3 that burn ligands, the mean absolute error was 1.68 eV (2.7% of the mean size) in ωB97M-V, 1.68 (2.7%) in ωB97M(2) and 0.32 (2.1%) in CCSD(T) (on the 1 that gave a value). No scored case had Rh or Ir.", "enthalpy_at_25_°C_eV": {"CCSD(T)": 3.14, "ωB97M-V": 2.63, "ωB97M(2)": 3.15}}}, "doses": [{"dose": "Ti(N(CH3)2)3Cp", "sum": "Ti(N(CH3)2)3Cp(g) + 2 Si* → TiSi2(s) + CpH(g) + 3 CH3NCH2(g) + H2(g)", "steps": [{"step": "Ti(N(CH3)2)3Cp(g) → Ti(N(CH3)2)3(Cp)*", "rev-vdW-DF2": [-1.23, 0.0, 3.7, 3.7, 3.6], "r²SCAN+rVV10": [-1.4, 0.0, 3.7, 3.7, 3.6], "optB88-vdW": [-1.35, 0.0, 3.7, 3.7, 3.6], "RPBE": [0.46, 0.46, -10.0, -8.8, -8.0]}, {"step": "Ti(N(CH3)2)3(Cp)* → Ti(CH3NCH2)(N(CH3)2)2(Cp)* + H*", "rev-vdW-DF2": [-0.31, 0.89, 6.8, 8.2, 9.2], "r²SCAN+rVV10": [-0.43, 0.94, 6.3, 7.8, 8.8], "optB88-vdW": [-0.25, 0.89, 6.7, 8.1, 9.2], "RPBE": [0.13, 0.41, 11.9, 12.1, 12.1], "bonds_at_the_saddle": "C–H 1.53 Å", "log10_prefactor": 16.0}, {"step": "Ti(CH3NCH2)(N(CH3)2)2(Cp)* → Ti(N(CH3)2)2(Cp)* + CH3NCH2*", "rev-vdW-DF2": [-0.91, 0.98, 1.7, 3.6, 4.9], "r²SCAN+rVV10": [-1.0, 0.79, 3.7, 5.2, 6.3], "optB88-vdW": [-0.74, 1.02, 1.2, 3.2, 4.5], "RPBE": [-0.28, 1.25, -1.1, 1.2, 2.9], "bonds_at_the_saddle": "Ti–N 3.39 Å", "log10_prefactor": 12.2}, {"step": "Ti(N(CH3)2)2(Cp)* → Ti(N(CH3)2)(Cp)* + N(CH3)2*", "rev-vdW-DF2": [-0.89, 0.16, 11.0, 11.2, 11.5], "r²SCAN+rVV10": [-0.89, 0.21, 10.5, 10.8, 11.1], "optB88-vdW": [-0.83, 0.13, 11.3, 11.5, 11.7], "RPBE": [-0.87, 0.04, 12.3, 12.3, 12.4], "bonds_at_the_saddle": "Ti–N 2.63 Å", "log10_prefactor": 12.7}, {"step": "Ti(N(CH3)2)(Cp)* → Ti(Cp)* + N(CH3)2*", "note": "Its lowest proposed path had no saddle. Any further barrier is the height of a pose on that path over the lowest one.", "rev-vdW-DF2": [-0.87, 0.2, 11.8, 12.2, 12.6], "r²SCAN+rVV10": [-0.88, 0.1, 12.9, 13.1, 13.1], "optB88-vdW": [-0.81, 0.17, 12.2, 12.5, 12.8], "RPBE": [-0.98, 0.0, 13.0, 13.1, 13.1], "log10_prefactor": 14.0}, {"step": "Ti(Cp)* → Ti* + (Cp)*", "note": "Its lowest proposed path only rose, with no saddle, so the barrier is a lower bound for that path.", "rev-vdW-DF2": [1.97, 2.37, -12.2, -7.8, -4.7], "r²SCAN+rVV10": [2.03, 2.47, -13.1, -8.6, -5.4], "optB88-vdW": [1.97, 2.34, -11.8, -7.5, -4.4], "RPBE": [2.16, 2.16, -10.0, -5.9, -3.1], "log10_prefactor": 13.1}, {"step": "N(CH3)2* → CH3NCH2* + H*", "times": "2", "rev-vdW-DF2": [0.35, 1.37, -0.1, 2.2, 3.8], "r²SCAN+rVV10": [0.28, 1.45, -0.9, 1.5, 3.2], "optB88-vdW": [0.37, 1.43, -0.6, 1.8, 3.4], "RPBE": [0.43, 1.5, -1.4, 1.1, 2.9], "bonds_at_the_saddle": "C–H 1.55 Å", "log10_prefactor": 14.3}, {"step": "(Cp)* + H* → CpH*", "rev-vdW-DF2": [-0.06, 0.9, 3.8, 5.4, 6.5], "r²SCAN+rVV10": [-0.08, 0.97, 3.0, 4.7, 5.9], "optB88-vdW": [-0.05, 0.95, 3.2, 4.9, 6.1], "RPBE": [-0.11, 0.87, 4.1, 5.6, 6.7], "bonds_at_the_saddle": "C–H 1.41 Å", "log10_prefactor": 13.3}, {"step": "CpH* → CpH(g)", "rev-vdW-DF2": [1.19, 1.19, 6.4, 8.4, 9.8], "r²SCAN+rVV10": [1.39, 1.39, 4.2, 6.7, 8.3], "optB88-vdW": [1.18, 1.18, 6.5, 8.5, 9.9], "RPBE": [0.11, 0.11, 13.0, 13.1, 13.1], "log10_prefactor": 18.9}, {"step": "CH3NCH2* → CH3NCH2(g)", "times": "3", "rev-vdW-DF2": [1.69, 1.69, 0.9, 3.8, 5.9], "r²SCAN+rVV10": [1.88, 1.88, -1.1, 2.2, 4.5], "optB88-vdW": [1.67, 1.67, 1.1, 4.0, 6.1], "RPBE": [0.7, 0.7, 11.4, 12.5, 13.1], "log10_prefactor": 18.7}, {"step": "2 H* → H2*", "note": "Its top is the highest of several saddles.", "rev-vdW-DF2": [0.77, 0.95, 3.6, 5.5, 6.8], "r²SCAN+rVV10": [0.99, 1.16, 1.5, 3.7, 5.3], "optB88-vdW": [0.72, 0.92, 4.0, 5.9, 7.1], "RPBE": [0.57, 0.84, 4.9, 6.5, 7.7], "bonds_at_the_saddle": "H–H 0.77 Å", "log10_prefactor": 13.9}, {"step": "H2* → H2(g)", "rev-vdW-DF2": [0.05, 0.05, 11.1, 11.0, 11.0], "r²SCAN+rVV10": [0.04, 0.04, 11.2, 11.1, 11.0], "optB88-vdW": [0.06, 0.06, 11.0, 10.9, 10.9], "RPBE": [-0.01, 0.0, 11.7, 11.5, 11.4], "log10_prefactor": 11.5}, {"step": "Ti* → Ti(s)", "reaction_energy_eV": {"rev-vdW-DF2": 0.47, "r²SCAN+rVV10": 0.6, "optB88-vdW": 0.43, "RPBE": 0.49}}, {"step": "1/2 Ti(s) + Si* → 1/2 TiSi2(s)", "times": "2", "reaction_energy_eV": {"rev-vdW-DF2": -0.81, "r²SCAN+rVV10": -0.82, "optB88-vdW": -0.71, "RPBE": -0.78}}]}, {"dose": "Si2H6", "sum": "Si2H6(g) → 3 H2(g) + 2 Si*", "steps": [{"step": "Si2H6(g) → Si2H6*", "rev-vdW-DF2": [-0.37, 0.0, 5.0, 5.0, 4.8], "r²SCAN+rVV10": [-0.34, 0.0, 5.0, 4.9, 4.6], "optB88-vdW": [-0.39, 0.0, 5.0, 5.0, 4.9], "RPBE": [0.39, 0.39, -2.4, -1.5, -0.8]}, {"step": "Si2H6* → SiH3SiH2* + H*", "rev-vdW-DF2": [-1.21, 0.08, 12.4, 12.4, 12.5], "r²SCAN+rVV10": [-1.38, 0.04, 12.8, 12.7, 12.7], "optB88-vdW": [-1.03, 0.14, 11.7, 11.9, 12.0], "RPBE": [-0.91, 0.13, 11.9, 12.0, 12.1], "bonds_at_the_saddle": "Si–H 1.81 Å", "log10_prefactor": 13.1}, {"step": "SiH3SiH2* → SiH2* + SiH3*", "rev-vdW-DF2": [-0.47, 0.45, 8.5, 9.3, 9.8], "r²SCAN+rVV10": [-0.65, 0.5, 7.9, 8.8, 9.4], "optB88-vdW": [-0.47, 0.59, 7.0, 8.1, 8.8], "RPBE": [-0.43, 0.47, 8.3, 9.1, 9.7], "bonds_at_the_saddle": "Si–Si 2.65 Å", "log10_prefactor": 13.2}, {"step": "SiH3* → SiH2* + H*", "rev-vdW-DF2": [-0.03, 0.55, 7.9, 8.8, 9.4], "r²SCAN+rVV10": [-0.17, 0.63, 7.0, 8.1, 8.9], "optB88-vdW": [0.05, 0.58, 7.6, 8.6, 9.2], "RPBE": [0.04, 0.59, 7.4, 8.4, 9.1], "bonds_at_the_saddle": "Si–H 2.31 Å", "log10_prefactor": 13.6}, {"step": "SiH2* → SiH* + H*", "times": "2", "rev-vdW-DF2": [-0.49, 0.2, 11.7, 12.0, 12.3], "r²SCAN+rVV10": [-0.51, 0.33, 10.4, 10.9, 11.3], "optB88-vdW": [-0.42, 0.29, 10.8, 11.3, 11.6], "RPBE": [-0.53, 0.17, 12.0, 12.3, 12.5], "bonds_at_the_saddle": "Si–H 2.15 Å", "log10_prefactor": 13.8}, {"step": "SiH* → Si* + H*", "times": "2", "rev-vdW-DF2": [0.02, 0.42, 8.8, 9.5, 10.0], "r²SCAN+rVV10": [-0.03, 0.46, 8.4, 9.2, 9.7], "optB88-vdW": [-0.03, 0.39, 9.2, 9.8, 10.2], "RPBE": [0.08, 0.49, 8.1, 8.9, 9.5], "bonds_at_the_saddle": "Si–H 2.14 Å", "log10_prefactor": 13.2}, {"step": "2 H* → H2*", "times": "3", "values": "as above"}, {"step": "H2* → H2(g)", "times": "3", "values": "as above"}]}]}, "competing_reactions": {"fastest_steps_of_each_reactant_and_ligand": {"Ti(N(CH3)2)3(Cp)*": [{"step": "Ti(N(CH3)2)3(Cp)* → Ti(N(CH3)2)3Cp(g)", "rev-vdW-DF2": [1.23, 1.23, 8.7, 10.7, 12.1], "r²SCAN+rVV10": [1.4, 1.4, 6.9, 9.2, 10.9], "optB88-vdW": [1.35, 1.35, 7.4, 9.7, 11.2], "RPBE": [-0.46, 0.0, 13.0, 13.1, 13.1], "log10_prefactor": 21.5}, {"step": "Ti(N(CH3)2)3(Cp)* → Ti(CH3NCH2)(N(CH3)2)2(Cp)* + H*", "values": "as above"}, {"step": "Ti(N(CH3)2)3(Cp)* → Ti(cyclo[CCHCHCHCH])(N(CH3)2)3* + H*", "rev-vdW-DF2": [-0.51, 0.82, 5.5, 6.8, 7.7], "r²SCAN+rVV10": [-0.7, 0.76, 6.1, 7.3, 8.1], "optB88-vdW": [-0.4, 0.95, 4.2, 5.7, 6.7], "RPBE": [0.22, 1.49, -1.6, 0.9, 2.7], "bonds_at_the_saddle": "C–H 1.43 Å", "log10_prefactor": 14.0}], "Si2H6*": [{"step": "Si2H6* → Si2H6(g)", "rev-vdW-DF2": [0.37, 0.37, 12.3, 12.9, 13.1], "r²SCAN+rVV10": [0.34, 0.34, 12.7, 13.1, 13.1], "optB88-vdW": [0.39, 0.39, 12.2, 12.8, 13.1], "RPBE": [-0.39, 0.0, 13.0, 13.1, 13.1], "log10_prefactor": 16.2}, {"step": "Si2H6* → SiH3SiH2* + H*", "values": "as above"}, {"step": "Si2H6* → 2 SiH3*", "note": "Its top isn't a converged saddle, but is held where a learned potential's was. In DFT further bonds parted beyond its top.", "rev-vdW-DF2": [-1.65, 0.16, 10.6, 10.8, 11.1], "r²SCAN+rVV10": [-1.87, 0.18, 10.4, 10.7, 10.9], "optB88-vdW": [-1.55, 0.17, 10.5, 10.8, 11.0], "RPBE": [-1.39, 0.16, 10.6, 10.9, 11.1], "log10_prefactor": 12.3}], "N(CH3)2*": [{"step": "N(CH3)2* → CH3NCH2* + H*", "values": "as above"}], "(Cp)*": [{"step": "(Cp)* → cyclo[CCHCHCHCH]* + H*", "rev-vdW-DF2": [-0.24, 0.86, 5.6, 7.0, 7.9], "r²SCAN+rVV10": [-0.32, 0.94, 4.7, 6.2, 7.3], "optB88-vdW": [-0.09, 0.89, 5.3, 6.7, 7.7], "RPBE": [0.19, 0.8, 6.3, 7.5, 8.4], "bonds_at_the_saddle": "C–H 1.65 Å", "log10_prefactor": 14.5}, {"step": "(Cp)* → CHCHCHCHCH*", "rev-vdW-DF2": [-0.21, 0.87, 4.2, 5.6, 6.6], "r²SCAN+rVV10": [-0.2, 0.88, 4.1, 5.5, 6.5], "optB88-vdW": [-0.12, 0.97, 3.1, 4.7, 5.9], "RPBE": [0.16, 1.16, 1.1, 3.1, 4.4], "bonds_at_the_saddle": "C–C 2.21 Å", "log10_prefactor": 13.3}]}, "the_precursor_alone": {"about": "One dose and purge of the precursor on the clean face at 400 °C, in rev-vdW-DF2's simulation.", "gases_given_off_less_taken_up_per_nm2": {"H2(g)": 3.0, "Ti(N(CH3)2)3Cp(g)": -0.33}, "left_on_each_nm2": {"Si*": 3.8, "C*": 2.1, "N*": 0.99, "Ti(Cp)*": 0.23, "Ti(cyclo[CCHCHCHCH])*": 0.084}, "one_of_its_routes": "Ti(N(CH3)2)3Cp(g) → Ti(Cp)* + 9 H2(g) + 6 C* + 3 N*", "steps": [{"step": "Ti(N(CH3)2)3Cp(g) → Ti(N(CH3)2)3(Cp)*", "values": "as above"}, {"step": "Ti(N(CH3)2)3(Cp)* → Ti(CH3NCH2)(N(CH3)2)2(Cp)* + H*", "values": "as above"}, {"step": "Ti(CH3NCH2)(N(CH3)2)2(Cp)* → Ti(N(CH3)2)2(Cp)* + CH3NCH2*", "values": "as above"}, {"step": "Ti(N(CH3)2)2(Cp)* → Ti(N(CH3)2)(Cp)* + N(CH3)2*", "values": "as above"}, {"step": "Ti(N(CH3)2)(Cp)* → Ti(Cp)* + N(CH3)2*", "values": "as above"}, {"step": "N(CH3)2* → CH3NCH2* + H*", "times": "2", "values": "as above"}, {"step": "CH3NCH2* → CH3NCH* + H*", "times": "3", "rev-vdW-DF2": [-0.12, 0.59, 8.3, 9.2, 9.8], "r²SCAN+rVV10": [-0.13, 0.67, 7.5, 8.5, 9.2], "optB88-vdW": [-0.13, 0.66, 7.6, 8.5, 9.2], "RPBE": [-0.18, 0.76, 6.5, 7.6, 8.5], "bonds_at_the_saddle": "C–H 1.59 Å", "log10_prefactor": 14.3}, {"step": "CH3NCH* → CH3NC* + H*", "times": "3", "rev-vdW-DF2": [0.24, 0.67, 6.9, 7.9, 8.6], "r²SCAN+rVV10": [0.28, 0.76, 5.9, 7.1, 7.9], "optB88-vdW": [0.31, 0.77, 5.9, 7.1, 7.9], "RPBE": [0.53, 0.96, 3.8, 5.3, 6.4], "bonds_at_the_saddle": "C–H 1.59 Å", "log10_prefactor": 13.8}, {"step": "CH3NC* → CH3N* + C*", "times": "3", "rev-vdW-DF2": [-1.12, 0.8, 5.3, 6.7, 7.7], "r²SCAN+rVV10": [-1.26, 0.82, 5.0, 6.5, 7.6], "optB88-vdW": [-1.23, 0.74, 5.9, 7.2, 8.1], "RPBE": [-1.06, 0.84, 4.9, 6.4, 7.4], "bonds_at_the_saddle": "C–N 1.91 Å", "log10_prefactor": 13.7}, {"step": "CH3N* → CH2N* + H*", "times": "3", "rev-vdW-DF2": [0.24, 0.92, 4.4, 5.8, 6.9], "r²SCAN+rVV10": [0.19, 0.95, 4.0, 5.5, 6.6], "optB88-vdW": [0.31, 0.99, 3.7, 5.2, 6.3], "RPBE": [0.41, 1.07, 2.8, 4.5, 5.7], "bonds_at_the_saddle": "C–H 1.67 Å", "log10_prefactor": 13.9}, {"step": "CH2N* → HCN* + H*", "times": "3", "rev-vdW-DF2": [0.21, 0.83, 5.4, 6.7, 7.7], "r²SCAN+rVV10": [0.2, 0.9, 4.7, 6.2, 7.2], "optB88-vdW": [0.21, 0.86, 5.1, 6.5, 7.4], "RPBE": [0.28, 0.91, 4.6, 6.1, 7.1], "bonds_at_the_saddle": "C–H 1.67 Å", "log10_prefactor": 14.1}, {"step": "HCN* → CH* + N*", "times": "3", "rev-vdW-DF2": [-1.09, 0.76, 5.4, 6.7, 7.7], "r²SCAN+rVV10": [-1.34, 0.71, 5.9, 7.2, 8.1], "optB88-vdW": [-1.13, 0.79, 5.0, 6.4, 7.4], "RPBE": [-1.08, 0.72, 5.8, 7.1, 8.0], "bonds_at_the_saddle": "C–N 1.85 Å", "log10_prefactor": 13.4}, {"step": "CH* → C* + H*", "times": "3", "rev-vdW-DF2": [0.19, 1.5, -1.5, 1.1, 2.9], "r²SCAN+rVV10": [0.19, 1.67, -3.3, -0.5, 1.6], "optB88-vdW": [0.15, 1.51, -1.6, 1.0, 2.8], "RPBE": [0.3, 1.57, -2.3, 0.4, 2.3], "bonds_at_the_saddle": "C–H 1.61 Å", "log10_prefactor": 14.2}, {"step": "2 H* → H2*", "times": "9", "values": "as above"}, {"step": "H2* → H2(g)", "times": "9", "values": "as above"}]}, "by_thermodynamics": {"about": "Each reactant's most favourable overall reaction by itself or with the film, whatever its rate, among the calculated solids and this network's gases, by rev-vdW-DF2's free energy at 300 °C.", "Ti(N(CH3)2)3Cp": {"reaction": "13/3 TiSi2(s) + Ti(N(CH3)2)3Cp(g) → 26/3 SiC(s) + 7/3 TiC(s) + 3 TiN(s) + 23/2 H2(g)", "electronic energy, and free energy at 200, 300 and 400 °C with each gas at 1 bar, in eV": {"rev-vdW-DF2": [-9.27, -16.82, -17.86, -18.92], "r²SCAN+rVV10": [-10.16, -17.71, -18.75, -19.81], "optB88-vdW": [-10.76, -18.32, -19.36, -20.41], "RPBE": [-4.44, -11.99, -13.03, -14.09]}, "agreement": "The functionals agree on the sign at 300 °C, where they differ by up to 6.33 eV, or 37% of its mean size."}, "Si2H6": {"reaction": "Si2H6(g) → 2 Si(s) + 3 H2(g)", "electronic energy, and free energy at 200, 300 and 400 °C with each gas at 1 bar, in eV": {"rev-vdW-DF2": [-0.58, -1.56, -1.74, -1.92], "r²SCAN+rVV10": [-0.48, -1.46, -1.64, -1.82], "optB88-vdW": [-0.52, -1.49, -1.67, -1.86], "RPBE": [-0.12, -1.1, -1.28, -1.46]}, "agreement": "The functionals agree on the sign at 300 °C, where they differ by up to 0.46 eV, or 29% of its mean size."}}, "decomposition_in_the_gas": {"method": "Single points in Gaussian bases in our DFT code, on PBE0-D3(BJ) structures, for the single steps that a search with the learned potential OrbMol-v2 found likeliest. Saddles have transition-state theory's rates, and bonds that break without one a ceiling, from rejoining at every collision. The rates are for 10 Pa of the vapour in 100 Pa of N2, and are forward ones alone, so less is lost where the products rejoin. Surfaces, chains and routes of several steps aren't counted, and can be far faster. Against 5 measured rates of silanes' and aluminium alkyls' eliminations at high pressure, the rates were off by a mean factor of 18.1 in ωB97M-V, 19.8 in PBE0-D3(BJ) and 86.0 in r²SCAN-D4. As free-energy barriers, in ωB97M-V, 8 differences between them of over 0.2 eV (0.68 on average) were 29% off, and 100% had the right sign. So ωB97M-V missed our pass mark (tenfold, with differences under 50% off and 85% right in sign). No transition metal's rate was checked, nor the slowing at low pressure. These rates aren't in the simulation.", "Ti(N(CH3)2)3Cp": {"fastest_at_400_°C": "Ti(N(CH3)2)3Cp → Ti(CH3NCH2)(N(CH3)2)Cp + HN(CH3)2", "log10 of the calculated channels' forward rate per second at 200, 300 and 400 °C": {"ωB97M-V": [-1.6, 0.9, 2.6], "PBE0-D3(BJ)": [-0.1, 2.1, 3.7], "r²SCAN-D4": [-0.2, 2.0, 3.6], "ωB97M(2)": [-1.1, 1.2, 2.9], "CCSD(T)": [-1.4, 1.0, 2.8]}}, "Si2H6": {"fastest_at_400_°C": "Si2H6 → SiH4 + SiH2", "doubts": ["Some of these results are doubtful; see the notes after them."], "log10 of the calculated channels' forward rate per second at 200, 300 and 400 °C": {"ωB97M-V": [-7.6, -3.8, -1.2], "PBE0-D3(BJ)": [-9.8, -5.4, -2.5], "r²SCAN-D4": [-9.9, -5.5, -2.6], "ωB97M(2)": [-8.0, -4.1, -1.5], "CCSD(T)": [-8.0, -4.1, -1.5]}, "notes_on_the_results": {"doubts": ["This molecule is one of the check's. At 327 °C and high pressure, ωB97M-V's rate for single molecules is 25 times too fast."]}}}}, "simulated_growth": {"about": "Simulated every 25 °C. Growth is the metal's atoms a nm² in the last cycle, and counts from 0.15. It's unlimited, as in chemical vapour deposition, if it's over 30 or if a dose of the precursor by itself still deposits over a quarter as much after 200 to 1,900 s of it, on the shared steps, which lack any traps or routes that this cycle's add. That deposit may then still be changing, by tenfold or more. What one reactant deposits otherwise is named at about that share, and etching is a net loss of the metal. Such rates assume an endless supply of gas. Self-limited growth needn't be saturated, since the cycle may clear the residues that stop a reactant by itself. A window is where growth is self-limited, the metal's share of the deposit is within 9 at.% of the film's, the precursor doesn't go on depositing with its residues, and no foreign solid is named. One is named only if it's favoured at the end of every dose (in unlimited growth, of the precursor's), among the elements and the incomplete set of compounds, nearly all binary, that were calculated. The face also has to hold over one atom a nm² of each of its foreign elements, even if only in whole ligands, so a solid may be favoured within a window too. Of several, the one that gains most for each of its atoms is named, though another may be more stable. All four functionals put every checked deposition from a halide, a carbonyl or RuO4 too far uphill, by about half of its enthalpy's mean size, so a lack of growth, or etching, may be false even where they agree.", "doubt": "The precursor's carbon has no sink in the model's main runs, so any that stays shuts the face, and limits the growth by assumption. A lack of deposition by the precursor alone, or a window's upper end, is therefore no sign that it's stable. In the other limit, if its carbon can also become graphite with no barrier, which may be too easy, the precursor alone first goes on depositing at 575 °C in rev-vdW-DF2. Only bare C atoms and chains become graphite, so any other fragments can jam the face, and delay that by over 100 K.", "rev-vdW-DF2": {"outcomes": {"50 to 100 °C": "no growth of TiSi2, with solid Si3N4 favoured", "125 to 200 °C": "no growth of TiSi2, with solid SiC favoured", "225 °C": "no growth of TiSi2, with solid Si3N4 favoured", "250 to 650 °C": "no growth of TiSi2, with solid SiC favoured"}, "°C": [100, 150, 200, 250, 300, 350, 400], "Ti in a cycle": [0, 0, 0, 0, 0, 0, 0], "Si in a cycle": [0, 0, 0, 0, 0, 0, 0], "Ti from the precursor alone, with no sink for its carbon": [0, 0, 0, 0, 0, 0, 0], "Ti from the precursor alone, if its residues can form solids, and its carbon graphite, with no barrier": [0, 0, 0, 0, 0, 0, 0], "C left in broken ligands by its first dose": [4.9, 4.3, 3.0, 2.3, 2.1, 2.1, 2.5], "at_400_°C_where_the_cycles_give_no_growth": {"left_on_each_nm2": {"Si*": 15, "C*": 2.6, "N*": 0.84, "Ti(cyclo[CCHCHCHCH])*": 0.2}, "most_limiting_step": "None was confirmed. Making Ti(cyclo[CCHCHCHCH])* → Ti* + cyclo[CCHCHCHCH]* ten times faster both ways raises the growth a few cycles later from 0.00089 to 0.0066, the most of 18 tried that pile up no residue, but that gain fades. Over the last 20 of 200 more cycles the mean growth is 5.5e-06 with that haste, and 0.0004 without. No other step was followed so long."}}, "r²SCAN+rVV10": {"outcomes": {"50 to 125 °C": "no growth of TiSi2, with solid Si3N4 favoured", "150 °C": "no growth of TiSi2, with solid SiC favoured", "175 °C": "no growth of TiSi2, with solid Si3N4 favoured", "200 °C": "no growth of TiSi2, with solid SiC favoured", "225 °C": "no growth of TiSi2, with solid Si3N4 favoured", "250 to 300 °C": "no growth of TiSi2, with solid SiC favoured", "325 to 350 °C": "no growth of TiSi2, with solid Si3N4 favoured", "375 to 650 °C": "no growth of TiSi2, with solid SiC favoured"}, "°C": [100, 150, 200, 250, 300, 350, 400], "Ti in a cycle": [0, 0, 0, 0, 0, 0, 0], "Si in a cycle": [0, 0, 0, 0, 0, 0, 0], "Ti from the precursor alone, with no sink for its carbon": [0, 0, 0, 0, 0, 0, 0], "Ti from the precursor alone, if its residues can form solids, and its carbon graphite, with no barrier": [0, 0, 0, 0, 0, 0, 0], "C left in broken ligands by its first dose": [10, 6.5, 4.8, 3.7, 3.0, 2.5, 2.4], "at_400_°C_where_the_cycles_give_no_growth": {"left_on_each_nm2": {"Si*": 15, "C*": 2.4, "N*": 0.98, "Ti(cyclo[CCHCHCHCH])*": 0.25}, "most_limiting_step": "None was confirmed. Making Ti(cyclo[CCHCHCHCH])* → Ti* + cyclo[CCHCHCHCH]* ten times faster both ways raises the growth a few cycles later from 0.00025 to 0.0023, the most of 21 tried that pile up no residue, but that gain fades. Over the last 20 of 200 more cycles the mean growth is 0.00037 with that haste, and 0.00021 without. No other step was followed so long."}}, "optB88-vdW": {"outcomes": {"50 to 100 °C": "no growth of TiSi2, with solid Si3N4 favoured", "125 to 275 °C": "no growth of TiSi2, with solid SiC favoured", "300 to 350 °C": "no growth of TiSi2, with solid Si3N4 favoured", "375 to 650 °C": "no growth of TiSi2, with solid SiC favoured"}, "°C": [100, 150, 200, 250, 300, 350, 400], "Ti in a cycle": [0, 0, 0, 0, 0, 0, 0], "Si in a cycle": [0, 0, 0, 0, 0, 0, 0], "Ti from the precursor alone, with no sink for its carbon": [0, 0, 0, 0, 0, 0, 0], "Ti from the precursor alone, if its residues can form solids, and its carbon graphite, with no barrier": [0, 0, 0, 0, 0, 0, 0.005], "C left in broken ligands by its first dose": [3.0, 3.7, 3.6, 2.6, 2.1, 2.0, 2.1], "at_400_°C_where_the_cycles_give_no_growth": {"left_on_each_nm2": {"Si*": 15, "C*": 3.2, "N*": 0.78, "Ti(cyclo[CCHCHCHCH])*": 0.092}, "most_limiting_step": "None was confirmed. Making Ti(cyclo[CCHCHCHCH])* → Ti* + cyclo[CCHCHCHCH]* ten times faster both ways raises the growth a few cycles later from 0.0012 to 0.0045, the most of 18 tried that pile up no residue, but that gain fades. Over the last 20 of 200 more cycles the mean growth is 1.5e-06 with that haste, and 8.7e-05 without. No other step was followed so long."}}, "RPBE": {"outcomes": {"50 to 650 °C": "no growth of TiSi2"}, "°C": [100, 150, 200, 250, 300, 350, 400], "Ti in a cycle": [0, 0, 0, 0, 0, 0, 0], "Si in a cycle": [0, 0, 0, 0, 0.0071, 0.02, 0], "Ti from the precursor alone, with no sink for its carbon": [0, 0, 0, 0, 0, 0, 0], "Ti from the precursor alone, if its residues can form solids, and its carbon graphite, with no barrier": [0, 0, 0, 0, 0, 0, 0], "still_changing_in_the_last_cycle": "375 to 400 and 525 °C", "C left in broken ligands by its first dose": [0, 0, 0, 0, 0, 0, 0], "at_400_°C_where_the_cycles_give_no_growth": {"left_on_each_nm2": {"Si*": 4.4}}}, "rev-vdW-DF2, if every adsorbate crowds every other": {"50 to 650 °C": "no growth of TiSi2"}}, "one_simulated_cycle": {"about": "Cycle 100 of rev-vdW-DF2's simulation at 400 °C, on each nm². Only the largest amounts are given.", "doses": [{"dose": "Ti(N(CH3)2)3Cp", "gases_given_off_less_taken_up": {}, "left_after_its_purge": {"Si*": 15, "C*": 2.6, "N*": 0.84, "Ti(cyclo[CCHCHCHCH])*": 0.21}, "change_in_solids": {}}, {"dose": "Si2H6", "gases_given_off_less_taken_up": {}, "left_after_its_purge": {"Si*": 15, "C*": 2.6, "N*": 0.84, "Ti(cyclo[CCHCHCHCH])*": 0.2}, "change_in_solids": {}}]}, "simulated_window_up_to_400_°C": {"rev-vdW-DF2": "none", "r²SCAN+rVV10": "none", "optB88-vdW": "none", "RPBE": "none", "agreement": "No functional has one.", "rev-vdW-DF2, if every adsorbate crowds every other": "none"}}